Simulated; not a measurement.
{"formula": "Ba3SiO", "space_group": "Pnma", "property": "refractive index and optical absorption", "method": {"name": "r²SCAN+rVV10 by independent particles, moved to HSE06's gap, without excitons, local fields, phonons or spin–orbit coupling", "program": "our DFT code", "known_error": "In our tests on 54 crystals with direct gaps over 1.2 eV, it missed the refractive index measured below the gap by 3% on average, while Abbe numbers were about a quarter too high, and absorption near the edge was often only half the measured."}, "caution": "The crystal's structure or ground state is in some doubt; see the notes after the results.", "structure": {"cell": {"a": 7.575, "b": 10.687, "c": 7.505}, "sites": [["Ba", "4c", 0.0147, 0.25, 0.0728], ["Ba", "8d", 0.2161, 0.0379, 0.7154], ["Si", "4c", 0.4698, 0.25, 0.9905], ["O", "4a", 0, 0, 0]], "relaxed_in": "r²SCAN+rVV10", "starting_structure": "a calculated one from the Materials Project"}, "values": {"refractive_index_at_long_wavelengths": 3.69, "electronic_permittivity": 13.6, "refractive_index_at_589_nm": 3.14, "refractive_index_at_589_nm_by_polarisation": {"along a": 3.1, "along b": 3.14, "along c": 3.18}, "birefringence_at_long_wavelengths": 0.013, "birefringence_at_589_nm": 0.075, "abbe_number": null, "onset_of_direct_absorption_at_1_per_μm_eV": 0.66, "onset_above_band_gap_eV": 0.05, "onset_of_direct_absorption_at_10_per_μm_eV": 1.19, "direct_absorption_at_589_nm_per_μm": 47, "efficiency_of_an_ideal_solar_cell_0.5_μm_thick_by_direct_absorption_percent": 18.6}, "ground_state": {"method": "r²SCAN+rVV10", "program": "our DFT code", "energy_above_hull_meV_per_atom": 0, "magnetic_order": "none"}, "notes_on_the_results": {"notes": ["Every transition is moved up by 0.17 eV, which makes the least direct gap 0.61 eV, as in HSE06. That is also its band gap, to within 0.02 eV.", "The transition across r²SCAN+rVV10's least direct gap, at Γ, is weak: its Kane energy 2|p|²/m is 0.19 eV, as a mean over polarisations (0.00 along a, 0.00 along b and 0.58 along c). That is summed over the 2 transitions within about 0.03 eV of the lowest. The first transition at that point whose mean Kane energy is 1 eV or more lies 0.44 eV higher.", "The polarisations' onsets lie close together: their spread, from where one reaches 1 per μm to where all do, is 0.05 eV.", "Up to 8 eV, the mean ε₂, smoothed, has a peak of 15 at 1.9 eV.", "Light of 589 nm lies above the direct gap, so the index there is the real part of a complex one, which we haven't tested and which can change fast with the wavelength. The mean index doesn't rise from 656 nm to 486, where it is 3.68 and 2.65, so it has no Abbe number.", "Sunlight (AM1.5G) offers 62.1 mA/cm² above the band gap of 0.60 eV, of which a film 500 nm thick on a mirror, with no reflection at its front, absorbs 60.5. With only the radiative loss of a perfect absorber with that gap, a film's efficiency would be 18.6%.", "The onsets share the error of HSE06's gap. In our tests on 27 semiconductors to which it gave under 1 eV, HSE06 missed the measured gap by 0.2 eV on average.", "The remaining notes are on the crystal's structure and ground state.", "Only estimates put some other structures of this formula higher, so one may still be lower. They rest on stored DFT results in our DFT code's r²SCAN and VASP's r²SCAN, shifted by a fit to the scale of our DFT code's r²SCAN+rVV10. Only the shift depends on structures that a learned potential relaxed.", "In r²SCAN+rVV10, a gap as narrow as this crystal's is often half the real one, or less."]}, "run_times": {"this_property": ["Our DFT code, HSE06 single point with band energies (20 atoms, 24 k-points, bands at 1 k-point): 90 s on 32 vCPUs (Intel Xeon).", "Our DFT code, r²SCAN+rVV10 single point with independent-particle optics, 2 runs (20 atoms, 72 k-points): 17 s (1 k-point for the optics, 87 empty bands) and 30 min (166 empty bands) on 16 vCPUs.", "Together these used 8.8 vCPU-hours."]}}